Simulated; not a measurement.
{"formula": "ScNiRuAl", "space_group": "Pmmm", "property": "plasma frequency and Fermi velocity", "method": {"name": "r²SCAN", "program": "The DFT code and BoltzTraP2 26.3.1", "known_error": "In our tests on 28 metals, its plasma frequencies missed the measured ones by 13% in the median and were mostly too high, most of all in the magnets Fe and FeSn, at 1.7 and 2.6 times the measured."}, "notes": ["BoltzTraP2 interpolated the bands from 3854 irreducible k-points. The sums over the Fermi surface are at 300 K, without spin–orbit coupling. The plasma frequency is Drude's, unscreened. All electrons are taken to have one mean free path λ, which isn't calculated. Correlations that make electrons heavier are left out."], "values": {"plasma_frequency_eV": 3.05, "rms_fermi_velocity_1e5_m_per_s": 5.07, "resistivity_times_mean_free_path_1e-16_ohm_m2": 28.2, "lowest_plasma_frequency_eV": 2.85, "highest_plasma_frequency_eV": 3.28, "resistivity_times_mean_free_path_along_best_axis_1e-16_ohm_m2": 24.8, "resistivity_times_mean_free_path_along_worst_axis_1e-16_ohm_m2": 32.9}, "structure": {"cell": {"a": 3.169, "b": 4.23, "c": 4.222}, "sites": [["Sc", "1a", 0, 0, 0], ["Ni", "1f", 0.5, 0.5, 0], ["Ru", "1d", 0.5, 0, 0.5], ["Al", "1g", 0, 0.5, 0.5]], "relaxed_in": "r²SCAN", "starting_structure": "a calculated one from the Alexandria database"}, "ground_state": {"method": "r²SCAN", "program": "dft", "energy_above_hull_meV_per_atom": 8, "magnetic_order": "none"}, "notes_on_the_results": {"notes": ["The plasma frequency is 3.28 eV along a, 3.01 along c and 2.85 along b, with a root mean square of 3.05. On their own k-mesh, these sums have 0.20 states per eV and atom at the Fermi level.", "The resistivity times λ is 24.8 × 10⁻¹⁶ Ω m² along a, 28.1 along c and 32.9 along b, with a harmonic mean of 28.2."]}, "run_times": {"this_property": ["r²SCAN single point with band energies, 5 runs (4 atoms, 756 k-points): from 9 s (bands at 225 k-points) to 14 s (bands at 320 k-points) on 4 vCPUs (AMD EPYC), summing to 59 s.", "r²SCAN single point with band energies, 3 runs (4 atoms, 756 k-points): from 9 s (bands at 1,450 k-points) to 10 s (bands at 1,927 k-points) on 16 vCPUs (AMD EPYC), summing to 29 s.", "BoltzTraP2, band interpolation and Boltzmann transport, 3 runs (4 atoms, 4 bands): from 5 s (225 irreducible k-points) to 13 s (1,450 irreducible k-points) on 4 vCPUs (AMD EPYC), summing to 23 s.", "BoltzTraP2, band interpolation and Boltzmann transport (4 atoms, 4 bands, 3,854 irreducible k-points): 45 s on 32 vCPUs (AMD EPYC).", "Together these used 37 vCPU-minutes."]}}